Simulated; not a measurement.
{"formula": "Li4Ca(BO3)2", "space_group": "Pnnm", "property": "point defect", "of": {"defect": "interstitial H"}, "method": {"name": "r²SCAN supercell at one k-point, searched from several starting structures in PBEsol, corrected for its size, and set against HSE06's band edges", "program": "VASP 6.6.1, with our DFT code for the band edges and the permittivity, and pydefect 0.10.1 for the correction", "known_error": "Hydrogen's levels were 0.07 eV from measured ones on average in eight semiconductors, though in wide gaps it came out deep where a shallow state is also seen; formation energies were 0.5 eV off for Schottky and Frenkel pairs, nearly all in halides, and a like calculation of neutral oxygen vacancies was 0.8 eV off."}, "notes": ["Charges from +1 to −1 were calculated, in a supercell of 104 atoms whose images lie 10.6 Å apart. There, at one mean-value k-point, away from Γ, VASP relaxed ten defect structures with PBEsol, and then, with r²SCAN, the best at each charge that the defect held. A relaxation stops, often at its first step in the second functional, once it is predicted to gain under 4 meV more in the first or 8 meV in the second, and that gain is counted. One that runs out of steps may have up to 50 meV left. The size correction (after Kumagai and Oba) uses a static permittivity of 5.6 to 11.6 by axis.", "Only its likeliest places were calculated, so a lower one may have been missed. Only the nearest neighbours are listed, so longer bonds may be left out. HSE06 often makes so wide a gap too narrow, by a few tenths of an eV or, in the widest, by over 2 eV, so levels may lie further from one edge or both than is given, and one just inside the true gap may be missed. The edges' error also passes into the formation energies of charged states, and of those with a shallow or localised carrier.", "The remaining notes are on the crystal's structure and ground state.", "The gap in r²SCAN is typically 20 to 30% too narrow, by our tests."], "values": {"host_band_gap_eV": 6.68, "stable_charges": [1, -1], "transition_levels": [{"charges": "+1/-1", "above_valence_band_eV": 3.78, "below_conduction_band_eV": 2.91}], "formation_energy_with_fermi_level_at_valence_band_top_eV": {"+1": -1.63, "-1": 5.93}, "formation_energy_with_fermi_level_in_mid_gap_eV": 1.71, "growth_for_these_energies": {"favours_the_defect": "most", "chemical_potentials_from_elements_at_0_K_eV": {"H": -0.71}, "in_equilibrium_with": ["H₂ gas at 1000 K and 1 bar"]}}, "structure": {"cell": {"a": 8.055, "b": 9.211, "c": 3.464}, "sites": [["Li", "4g", 0.169, 0.4523, 0], ["Li", "4g", 0.4854, 0.8019, 0], ["Ca", "2a", 0, 0, 0], ["B", "4g", 0.2274, 0.7098, 0], ["O", "4g", 0.0711, 0.6499, 0], ["O", "4g", 0.2526, 0.8584, 0], ["O", "4g", 0.3647, 0.6188, 0]], "relaxed_in": "r²SCAN", "starting_structure": "a calculated one from the Materials Project"}, "ground_state": {"method": "r²SCAN", "program": "our DFT code", "energy_above_hull_meV_per_atom": 0, "magnetic_order": "none"}, "notes_on_the_results": {"notes": ["Aligned by the mean electrostatic potential, HSE06's valence-band top lies 0.86 eV below r²SCAN's, and its conduction-band bottom 0.32 eV above r²SCAN's, whose gap is 5.50 eV with the supercell's settings. Unless it is said below, a deep level stays put while those edges move, so its depth changes by that edge's shift.", "The level (+1/−1) takes more than one electron at once (negative U), and there the charge 0 lies 1.17 eV higher.", "At a charge of +1, it has 1 O at 0.99 Å. At a charge of −1, it has 2 B at 1.31 to 1.86 Å and 1 Li at 1.87 Å.", "With the Fermi level at the valence-band top, the formation energy is 3.31 eV at a charge of 0. By these runs that charge is never stable.", "H₂ is taken as no richer than at 1000 K and 1 bar, and all else is at 0 K. Steam and hydrogen's other gaseous compounds are counted only as solids at 0 K, so in a crystal that hydrogen reduces easily the true formation energy is higher. With the Fermi level less than 1.63 eV above the valence-band top, or less than 0.76 eV below the conduction-band bottom, its energy is below zero, so it would form until it had pushed the Fermi level back."]}, "run_times": {"this_property": ["Our DFT code, r²SCAN single point (26 atoms, 40 k-points): 9 s on 4 vCPUs (Intel Xeon).", "Our DFT code, HSE06 single point with band energies (26 atoms, 24 k-points, bands at 1 k-point): 60 s on 16 vCPUs (Intel Xeon).", "Our DFT code, r²SCAN single point with band energies (26 atoms, 108 k-points, bands at 4 k-points): 11 s on 4 vCPUs (Intel Xeon).", "Our DFT code, r²SCAN DFPT Γ-point phonons, permittivity and Born charges with their ground state (26 atoms, 40 k-points, further k-points of its own for the field's response): 39 s on 16 vCPUs (AMD EPYC).", "pydefect, finite-size charge corrections, 10 runs: 2 to 3 s each on 4 vCPUs, summing to 21 s.", "Its runs, timed or not, include those on the perfect crystal, and any on an element, but not those behind its hull of competing phases."]}}